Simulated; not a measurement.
{"formula": "CeSbOS2", "space_group": "P2_1/m", "property": "band gap", "method": {"name": "HSE06, without phonons or spin–orbit coupling", "program": "dft", "known_error": "In our tests HSE06 left no gap in two magnets that are measured to have one of about 1 eV or more."}, "notes": ["The calculation keeps the crystal's symmetry, so it could miss a gap that needs orbitals or charges to order, or atoms to pair.", "The remaining notes are on the crystal's structure and ground state.", "r²SCAN leaves the 4f electron of trivalent Ce at the Fermi level, which can make an insulator a metal. A partly filled 4f shell has several states in r²SCAN, and a calculation can end in one that is up to 0.1 eV per atom above the lowest.", "r²SCAN+rVV10 can give a metal moments that are too large, or that the real one lacks, and can choose the wrong order."], "caution": "The crystal's structure or ground state is in some doubt; see the notes after the results.", "values": {"band_gap_eV": 0.0, "sizes_of_the_largest_moments_within_atomic_spheres_μB": {"Ce": 0.89}}, "structure": {"cell": {"a": 3.996, "b": 4.022, "c": 12.849, "beta": 96.7}, "sites": [["Ce", "2e", 0.2114, 0.25, 0.4029], ["Sb", "2e", 0.3085, 0.25, 0.8827], ["O", "2e", 0.7489, 0.25, 0.5005], ["S", "2e", 0.0917, 0.25, 0.1306], ["S", "2e", 0.3254, 0.25, 0.6948]], "relaxed_in": "r²SCAN+rVV10", "starting_structure": "a calculated one, made by putting other elements into a structure from the Materials Project or the Crystallography Open Database and relaxing it with the learned potential PET-OMat"}, "ground_state": {"method": "r²SCAN+rVV10", "program": "dft", "energy_above_hull_meV_per_atom": 0, "band_gap_eV": 0.0, "band_gap_with_spin_orbit_eV": 0.0, "magnetic_order": "ferromagnetic", "kind_of_order_is_decided_in_this_method": false}, "notes_on_the_results": {"notes": ["Neither spin has a gap at the Fermi level in HSE06.", "The remaining notes are on the crystal's structure and ground state.", "The crystal's relaxation began in space group P4/nmm with 10 atoms in the primitive cell, and didn't keep that symmetry.", "The magnetic order is undecided, since the lowest states are too close to rank with confidence."]}, "run_times": {"this_property": ["HSE06 single point with band energies, 2 runs (10 atoms, 98 k-points, bands at 11 k-points, spin-polarised): 8.3 to 16 min each on 16 vCPUs (Intel Xeon).", "PBEsol+U single point, 2 runs (10 atoms, 12 k-points, spin-polarised): 16 to 28 s each on 4 vCPUs (Intel Xeon).", "PBEsol+U search for the lowest filling of the orbitals (10 atoms, 12 k-points, spin-polarised, light settings): 37 s on 4 vCPUs (Intel Xeon).", "Together these used 6.6 vCPU-hours."]}}